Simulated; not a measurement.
{"formula": "Ni5Si3", "space_group": "P6_3/mcm", "property": "relaxed structure and formation energy", "method": {"name": "r²SCAN", "program": "dft", "known_error": "On alloys and other crystals with few anions or none in our tests, it missed measured formation enthalpies by 0.05 eV per atom and volumes by 1.5% on average. Its competing phases and elements may have used any of our builds. Put on one zero, their energies agreed within 0.13 meV per atom in nine of ten, but about one magnetic run in fifty ended in another state."}, "notes": ["A learned potential took the relaxation's first steps, and DFT finished it. No distortion of lower symmetry was looked for, except any that an order of spins or orbitals brings, so the crystal may be unstable against one.", "The hull is built from a list of measured and predicted phases of these elements, in the same method. Most of those were relaxed by a learned potential and then loosely by DFT, which in a few left the potential's cell as it was.", "In our tests the cohesive energies of 22 transition metals missed by 0.4 eV per atom on average, and a compound carries its elements' errors in proportion.", "The states at the Fermi level are averaged over about 0.1 eV.", "A label such as Ni1 counts that element's sites, in the structure's order.", "The formation energy is relative to ferromagnetic fcc Ni and diamond Si."], "caution": "Some of these results are doubtful; see the notes after them.", "values": {"formation_energy_eV_per_atom": -0.477, "energy_above_hull_meV_per_atom": 38, "cohesive_energy_eV_per_atom": 5.14, "band_gap_eV": 0.0, "states_at_fermi_level_per_eV_per_atom": 0.38, "unenhanced_sommerfeld_coefficient_mJ_per_K2_per_mol_of_atoms": 0.89, "density_g_per_cm3": 7.05, "volume_Å3_per_atom": 11.12, "magnetic_order": "none", "dimensions_of_bonding": 3, "is_polar": false, "nearest_neighbours_Å": {"Ni–Si": 2.27, "Ni–Ni": 2.33}, "neighbours": {"Ni1": "8 Ni (2 at 2.33 and 6 at 2.75 Å) and 6 Si at 2.36 Å", "Ni2": "5 Si (2 at 2.27, 1 at 2.33 and 2 at 2.48 Å) and 8 Ni (4 at 2.75 and 4 at 2.91 Å)", "Si": "9 Ni at 2.27 to 2.48 Å"}, "shortest_distances_of_other_pairs_Å": {"Si–Si": 2.77}, "lowest_mixture_of_other_formulas": [{"formula": "Ni2Si", "space_group": "Pnma", "share_of_atoms": 0.75, "formation_energy_eV_per_atom": -0.529, "structure_is_from": "the Materials Project"}, {"formula": "NiSi", "space_group": "Pnma", "share_of_atoms": 0.25, "formation_energy_eV_per_atom": -0.475, "structure_is_from": "the Materials Project"}], "energy_above_that_mixture_meV_per_atom": 38}, "structure": {"cell": {"a": 6.635, "c": 4.665}, "sites": [["Ni", "4d", "1/3", "2/3", 0], ["Ni", "6g", 0.2613, 0, 0.25], ["Si", "6g", 0.612, 0, 0.25]], "relaxed_in": "r²SCAN", "before_relaxation": {"source": "a calculated one, made by putting other elements into a structure from the Materials Project or the Crystallography Open Database and relaxing it with the learned potential PET-OMat", "space_group": "P6_3/mcm", "cell": {"a": 6.677, "c": 4.714}, "sites": [["Ni", "4d", "1/3", "2/3", 0], ["Ni", "6g", 0.2566, 0, 0.25], ["Si", "6g", 0.6109, 0, 0.25]]}}, "notes_on_the_results": {"notes": ["Another structure of this formula, one built by analogy with a form of Ni₅Ge₃, in space group C2/c, lies 10 meV per atom below the crystal. That structure has a formation energy of −0.487 eV per atom and 11.2 Å³ per atom, and is listed with 16 atoms in its primitive cell. On its own mesh of k-points, that structure's gap is zero in r²SCAN.", "The relaxed crystal is itself among the listed phases, one built by analogy with a form of Fe₅Si₃.", "No lower state came from starting with parallel spins."]}, "run_times": {"relaxation_and_ground_state": ["The learned potential PET-OMat, first guess at the structure, which DFT may not use (16 atoms): 14 s on 4 vCPUs (Intel Xeon).", "r²SCAN single point, 5 runs (16 atoms): from 12 s (216 k-points, light settings) to 17 s (704 k-points) on 4 vCPUs, summing to 72 s.", "r²SCAN relaxation (16 atoms, 288 k-points, 5 steps): 14 s on 16 vCPUs (AMD EPYC).", "r²SCAN single point with band energies (16 atoms, 324 k-points, bands at 120 k-points): 10 s on 16 vCPUs (AMD EPYC).", "Together these used 12 vCPU-minutes."]}}